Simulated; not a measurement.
{"formula": "Ti2TeSe6", "space_group": "C2/m", "property": "infrared spectrum", "method": {"name": "r²SCAN+rVV10, from the harmonic vibrations at Γ and the Born charges, with the response to a field in r²SCAN", "program": "dft", "known_error": "In our tests of r²SCAN on 200 measured infrared and Raman lines of 41 crystals, half of the frequencies were within 1.6% and nine in ten within 7%, soft ones worst, but no intensity was compared with a measurement."}, "notes": ["By symmetry, the optical modes are 8Ag + 4Bg, seen in Raman spectra alone; and 4Au + 8Bu, seen in infrared spectra alone.", "Only a few kinds of bond are examined in naming a mode's motion, so it may also stretch others.", "The lines are at their harmonic, transverse frequencies, and a negative one is imaginary. Stability away from Γ wasn't calculated. Intensities are areas, averaged over directions and for a mole of the formula as it's written. A relative one has the largest as 100, and is null where symmetry forbids the line. Brackets give the direction of the field that is absorbed. Only the main shares of the kinetic energy are given."], "caution": "Some of these results are doubtful; see the notes after them.", "structure": {"cell": {"a": 16.491, "b": 3.671, "c": 7.564, "beta": 104.19}, "sites": [["Ti", "4i", 0.3268, 0, 0.6551], ["Te", "2a", 0, 0, 0], ["Se", "4i", 0.1716, 0, 0.1033], ["Se", "4i", 0.1694, 0, 0.5819], ["Se", "4i", 0.4891, 0, 0.7245]], "relaxed_in": "r²SCAN+rVV10", "starting_structure": "a calculated one from the Alexandria database"}, "values": {"infrared_active_lines": 12, "strongest_line_cm-1": null}, "ground_state": {"method": "r²SCAN+rVV10", "program": "dft", "energy_above_hull_meV_per_atom": 30, "magnetic_order": "none"}, "notes_on_the_results": {"notes": ["In r²SCAN+rVV10 the gap is only 0.08 eV, under our limit of 0.1 eV, below which the response to a field may not be converged. So the spectrum's numbers are only as calculated, and the instability is unsure too. None but the number of lines counts as a value.", "The Born charges, as means over directions and each element's atoms, are 6.41 for Ti, 6.40 for Te and −3.21 for Se. A line's dipole needn't follow from the mean Born charges, since their principal values run from 1.09 to 9.64 for Ti, from 1.47 to 9.39 for Te and from −4.88 to −0.58 for Se.", "An imaginary frequency means that in r²SCAN+rVV10 the crystal would distort along that vibration. Moving the atoms along the vibration at 26i cm⁻¹ would lower the space group to P-1.", "Spin–orbit coupling closes the gap in r²SCAN+rVV10, so these values, which leave it out, may be far off.", "The remaining notes are on the crystal's structure and ground state.", "In r²SCAN+rVV10, a gap as narrow as this crystal's is often half the real one, or less."]}, "run_times": {"this_property": ["r²SCAN+rVV10 finite-difference Γ-point phonons with their ground state (9 atoms, 200 k-points): 80 s on 16 vCPUs (AMD EPYC).", "r²SCAN DFPT permittivity and Born charges with their ground state (9 atoms, 200 k-points, 450-point k-mesh for the density and further k-points of its own for the field's response): 3.5 min on 16 vCPUs (Intel Xeon).", "Together these used 77 vCPU-minutes."]}}